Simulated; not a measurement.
{"formula": "KSbSeS", "space_group": "C2", "property": "spin–orbit splittings at the band edges", "method": {"name": "r²SCAN with spin–orbit coupling", "program": "dft", "known_error": "In our tests on 11 semiconductors with no atom heavier than tellurium, r²SCAN's split-off energies were typically 5% under the measured ones (in Carrier and Wei, arXiv:cond-mat/0403409), while its gaps are usually too narrow, and its spin splittings have had only one test against measurement (Sakano et al., arXiv:1205.3005)."}, "notes": ["The bands, and so the gap, were made self-consistent with spin–orbit coupling, with no atom moved.", "Coordinates of k are in the reciprocal axes of the conventional cell.", "The remaining notes are on the crystal's structure and ground state.", "The gap in r²SCAN+rVV10 is typically 20 to 30% too narrow, by our tests."], "values": {"r²SCAN_gap_without_the_coupling_eV": 1.52, "r²SCAN_gap_with_the_coupling_eV": 1.47, "valence_top_at": "near k = (0, 1, 0.02)", "conduction_bottom_at": "near k = (0.04, 1, −0.26)", "valence_spin_splitting_meV": 4, "valence_spin_splitting_coefficient_α_eV_Å": 0.09, "conduction_spin_splitting_meV": 10}, "structure": {"cell": {"a": 8.91, "b": 9.153, "c": 7.033, "beta": 121.6}, "sites": [["K", "2a", 0, 0, 0], ["K", "2b", 0, 0.2868, 0.5], ["Sb", "2a", 0, 0.5503, 0], ["Sb", "2b", 0, 0.7369, 0.5], ["Se", "4c", 0.217, 0.5617, 0.4787], ["S", "4c", 0.198, 0.7175, 0.9645]], "relaxed_in": "r²SCAN+rVV10", "starting_structure": "a calculated one from the Open Quantum Materials Database"}, "ground_state": {"method": "r²SCAN+rVV10", "program": "dft", "energy_above_hull_meV_per_atom": 10, "magnetic_order": "none"}, "notes_on_the_results": {"notes": ["Without the coupling, neither edge is a threefold level that lies clear of the other bands, so no split-off energy is given.", "Spins at the valence edge: the band's two branches lie 3.8 meV apart. The edge lies 0.022 Å⁻¹ from the zone-boundary point k = (0, 1, 0), where time reversal makes them meet, and under 1 meV higher than the band there. Near that point they part by 2αk, with a linear coefficient α of 0.09 eV Å roughly along [2 0 3] and 0.05 across it. The spins point towards the point or away from it, in a radial pattern, one way where k lies along [0 1 0] and the other way where it lies across that. Their component along any one axis makes up at most 60% of their squared length, with each direction of k weighted by its splitting squared. Rashba's pattern makes up 14% of the spins' squared length, with the same weights.", "Spins at the conduction edge: the band's two branches lie 9.8 meV apart. The edge is a valley away from the k-points at which time reversal makes them meet, so it has no linear coefficient. Of such points the band comes nearest to the edge at the zone-boundary point k = (1, 0, −0.5), 46 meV higher, near which its branches part by 2αk, with α of 0.28 eV Å roughly along [1 0 0] and 0.07 across it."]}, "run_times": {"this_property": ["r²SCAN single point, 2 runs (8 atoms): 13 s (36 k-points) and 33 s (168 k-points) on 4 vCPUs (Intel Xeon).", "r²SCAN single point with band energies, 4 runs (8 atoms, 36 k-points): from 18 s (bands at 15 k-points) to 48 s (bands at 107 k-points) on 4 vCPUs (Intel Xeon), summing to 1.9 min.", "r²SCAN+SOC single point with band energies (8 atoms, 36 k-points, with a search for the band edges over many further k-points): 45 s on 16 vCPUs (Intel Xeon).", "Together these used 23 vCPU-minutes."]}}